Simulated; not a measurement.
{"property": "migration barrier, by several methods", "host": "ZnS", "host_structure": "zinc-blende", "defect": "interstitial N", "charge": -1, "unpaired_electrons": 0, "definition": "The highest point of the lowest path that was found on which the guest can travel without end in at least one direction, counted from the defect's lowest form (a form is a relaxed local minimum), at a fixed charge and spin. As for diffusion in equilibrium, the path needn't pass through that form, though a guest that starts there has to get out of it first. The guest may take a host atom's site while that atom stays beside it (within 3.3 Å for the lowest form, unless the path has a lower one, and about 4.7 Å on the way, or 0.3 Å more in the larger cell). It leaves out the energy to form the defect, and any trapping at others. That path is r²SCAN's, for travel in all three dimensions. A rough first look in r²SCAN tried the charges +3, +1, 0 and −1. This one was taken as the lowest of those over part of the gap. It needn't be the stable one at a given Fermi level.", "in_every_method": "The structures are r²SCAN's, in fixed supercells on the host's r²SCAN lattice, and the other methods' values are at those. A method shares the doubts of those that it builds on. There is no zero-point, thermal or spin–orbit term, and the two functionals have no added dispersion term. The values are for supercells with no spin polarisation, and a state with opposite moments on two parts of the defect can be lower. A charged cell has a uniform background, and no correction, which would nearly cancel in a barrier.", "check_against_measurements": "Only the two functionals were set against measurements of anything like this defect. The search can miss a lower form or path, which no later method would mend, and a measured barrier can include trapping or be along a harder direction.", "methods": [{"method": "r²SCAN", "program": "dft", "how": "Plane-wave PAW DFT, on the host's r²SCAN lattice, with the supercell fixed and all atoms free. Forms were relaxed from many starts and joined by climbing-image elastic bands, in r²SCAN at 420 eV, in 64 sites with 2×2×2 k-points. The search then went on from its low forms and hops in 216 sites with one mean-value k-point. In all it took 123 relaxations and 80 bands in r²SCAN. r²SCAN's barrier is from single points on the deciding structures, at 520 eV with 2×2×2 k-points. Those runs were made earlier, and aren't among the times below.", "known_error": "It missed 10 loosely measured barriers of interstitials, most in nitrides, by 0.43 eV on average (at worst 1.15 too low).", "barrier_eV": 1.49}, {"method": "HSE06", "program": "dft", "how": "r²SCAN's value, plus the change from r²SCAN to HSE06 in self-consistent single points, in 64 sites at 520 eV with 2×2×2 k-points.", "known_error": "With its own structures it did about as well as r²SCAN on those.", "barrier_eV": 1.66}, {"method": "RPA+ on r²SCAN's orbitals", "program": "dft", "how": "r²SCAN's value, plus the change from r²SCAN to exact exchange with random-phase correlation and a local short-range correction, evaluated once on r²SCAN's orbitals. That is for the whole cell of 64 sites at 500 eV, without the cores' correlation, at the one k-point (½, ½, 0).", "known_error": "It wasn't checked on this sort of defect, and was no nearer than r²SCAN to other guests' measured barriers. Another k-point moved its change by up to 0.24 eV in a test with a small gap, and by 0.03 or less in four others.", "barrier_eV": 1.42, "each_run_with_its_scf": ["15.9 minutes on 32 vCPUs, with 18 GiB", "16.7 minutes on 32 vCPUs, with 18 GiB"]}, {"method": "RPA+ on HSE06's orbitals", "program": "dft", "how": "HSE06's value, plus the change from HSE06 to exact exchange with random-phase correlation and a local short-range correction, evaluated once on HSE06's orbitals. That is for the whole cell of 64 sites at 500 eV, without the cores' correlation, at the one k-point (½, ½, 0).", "known_error": "It wasn't checked on this sort of defect, and was no nearer than r²SCAN to other guests' measured barriers. Other k-points moved its change by up to 0.05 eV in five hops in Si and Ge.", "barrier_eV": 1.45, "each_run_with_its_scf": ["22.0 minutes on 32 vCPUs, with 23 GiB", "19.8 minutes on 32 vCPUs, with 24 GiB"]}, {"method": "CCSD(T) embedded in RPA+", "program": "dft", "how": "The value in RPA+ on HSE06's orbitals, plus the change when coupled cluster with singles, doubles and perturbative triples replaces it for 62 electrons on and around 1 N, 2 S and 4 Zn, in the same cell and at the same k-point. It keeps about 8 to 11 virtual natural orbitals for each occupied one, with an MP2 correction for more. The rest of the crystal stays in RPA+.", "known_error": "It wasn't checked on this sort of defect, and was no nearer than r²SCAN to other guests' measured barriers. A larger region or more virtual orbitals moved it by up to 0.03 eV in five simple closed-shell hops.", "barrier_eV": 1.55, "each_run_with_its_scf_and_rpa": ["45.8 minutes on 32 vCPUs, with 40 GiB", "48.4 minutes on 32 vCPUs, with 41 GiB"]}], "warnings_in_those_runs": {"correlation_precision": "With these settings, the correlated method runs partly below double precision."}, "structures": {"about": "r²SCAN's places in the smaller cell, in Å, of the atoms near the change, at the minimum and then at the saddle, where like atoms are paired by nearness. The saddle needn't lie beside the minimum, so the arrows needn't show a single hop, and an atom's periodic image may be nearer to the guest than the place that is shown. A star marks CCSD(T)'s region.", "unit_cell_ang": [[5.389, 0.0, 0.0], [0.0, 5.389, 0.0], [0.0, 0.0, 5.389]], "supercell_ang": [[0.0, -10.778, 0.0], [-10.778, 0.0, 0.0], [0.0, 0.0, -10.778]], "atoms": ["N* 0.00 0.00 0.00 → -0.14 0.40 -1.11", "S* -0.24 -1.63 0.25 → -0.16 -1.39 0.28", "Zn* 1.28 0.51 -1.27 → 1.70 0.31 -1.26", "Zn* -1.25 0.68 1.26 → -0.90 0.77 0.69", "S* -0.01 1.81 -2.76 → -0.16 1.87 -2.74", "Zn* -1.40 -2.53 -1.43 → -1.36 -2.37 -1.36", "Zn* -1.36 3.09 -1.38 → -1.45 3.19 -1.39", "Zn -1.32 0.38 -4.03 → -1.35 0.40 -4.02", "S -2.78 1.85 -0.03 → -2.81 1.85 -0.04", "Zn 1.44 -2.53 1.41 → 1.44 -2.43 1.46"]}, "run_times": ["r²SCAN single point, in the DFT code, 2 runs (65 atoms): 20 to 22 s each on 16 vCPUs (AMD EPYC).", "HSE06 single point, in the DFT code, 2 runs (65 atoms): 113 to 117 s each on 16 vCPUs (AMD EPYC).", "RPA+ single point on r²SCAN's orbitals, in the DFT code, 2 runs (65 atoms): 958 to 1,003 s each on 32 vCPUs (AMD EPYC).", "RPA+ single point on HSE06's orbitals, in the DFT code, 2 runs (65 atoms): 1,189 to 1,322 s each on 32 vCPUs (AMD EPYC).", "CCSD(T) within RPA+ single point on HSE06's orbitals, in the DFT code, 2 runs (65 atoms): 2,748 to 2,904 s each on 32 vCPUs (AMD EPYC)."]}